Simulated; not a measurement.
{"formula": "CeBr2Cl2", "space_group": "P2/c", "property": "band gap", "method": {"name": "HSE06, without phonons or spin–orbit coupling, but for the values that name the coupling", "program": "dft", "known_error": "In our three tests on gaps that end in an empty f level, HSE06 without spin–orbit coupling lay 0 to 1.1 eV above the measured optical gap."}, "notes": ["HSE06's band edges were sought on its k-mesh, at points where the ground state's bands lie at or near their edges, and where its own levels pointed to a narrower gap. So a place that symmetry doesn't fix is usually taken from those bands, and is only rough.", "The change that spin–orbit coupling makes to the gap is from HSE06 made self-consistent with it.", "Coordinates of k are in the reciprocal axes of the conventional cell."], "structure": {"cell": {"a": 6.612, "b": 7.768, "c": 6.816, "beta": 109.66}, "sites": [["Ce", "2e", 0, 0.1583, 0.25], ["Br", "4g", 0.2658, 0.3811, 0.5024], ["Cl", "4g", 0.2328, 0.1048, 0.9965]], "relaxed_in": "r²SCAN+rVV10", "starting_structure": "a calculated one, made by putting other elements into a structure from the Materials Project or the Crystallography Open Database and relaxing it with the learned potential PET-OMat"}, "values": {"band_gap_eV": 2.18, "gap_type": "indirect, but nearly direct", "valence_top_at": "near k = (0.25, 0, −0.34)", "conduction_bottom_at": "zone-boundary point k = (0.5, 0, 0)", "least_direct_gap_eV": 2.2, "least_direct_gap_at": "Γ", "band_gap_with_spin_orbit_eV": 2.0, "gap_type_with_spin_orbit": "direct", "valence_top_with_spin_orbit_at": "Γ", "conduction_bottom_with_spin_orbit_at": "Γ", "least_direct_gap_with_spin_orbit_eV": 2.0}, "ground_state": {"method": "r²SCAN+rVV10", "program": "dft", "energy_above_hull_meV_per_atom": 92, "band_gap_eV": 1.18, "magnetic_order": "none"}, "run_times": {"this_property": ["HSE06 single point with band energies, 2 runs (10 atoms): 2.4 min (20 k-points, bands at 9 k-points) and 2.5 min (48 k-points, bands at 7 k-points) on 16 vCPUs.", "r²SCAN+SOC single point with band energies (10 atoms, 20 k-points, with a search for the band edges over many further k-points): 16 s on 16 vCPUs (Intel Xeon).", "HSE06+SOC single point with band energies (10 atoms, 20 k-points, bands at 4 k-points): 23 min on 16 vCPUs (Intel Xeon).", "r²SCAN single point, 2 runs (10 atoms): 8 s (36 k-points) and 25 s (120 k-points) on 4 vCPUs (Intel Xeon).", "r²SCAN single point with band energies (10 atoms, 36 k-points, bands at 99 k-points): 6 s on 16 vCPUs (AMD EPYC).", "r²SCAN single point with band energies (10 atoms, 36 k-points, bands at 35 k-points): 19 s on 4 vCPUs (Intel Xeon).", "Together these used 7.6 vCPU-hours."]}}